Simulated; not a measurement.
{"formula": "HgScPuO6", "space_group": "P-31c", "property": "refractive index and optical absorption", "method": {"name": "r²SCAN by independent particles, moved to HSE06's gap, without excitons, local fields, phonons or spin–orbit coupling", "program": "dft", "known_error": "We have no test on magnets, and in our tests on 54 other crystals with direct gaps over 1.2 eV, it missed the refractive index measured below the gap by 3% on average."}, "notes": ["Spin–orbit coupling, which is left out, splits a partly filled f shell, and may change the gap and this spectrum markedly.", "The onsets share the error of HSE06's gap. We have no test on such magnets, and in our tests on four magnetic dioxides of actinides HSE06 missed the measured gap by 0.3 eV on average.", "The remaining notes are on the crystal's structure and ground state.", "A partly filled 5f shell has several states in r²SCAN, and a calculation can end in one that is up to 0.1 eV per atom above the lowest, with another gap and another ranking of the magnetic orders.", "r²SCAN puts the filled 5f levels of plutonium too high and the empty ones too low, so the real gap may be much wider than r²SCAN's, as it was by 1.5 to 2 eV in our tests of three dioxides.", "With spin–orbit coupling a gap in r²SCAN is usually too narrow, so it needn't be nearer the real one than the gap without.", "r²SCAN can choose the wrong magnetic order, or give one to a crystal that really has none."], "caution": "The crystal's structure or ground state is in some doubt; see the notes after the results.", "values": {"refractive_index_at_long_wavelengths": 2.38, "electronic_permittivity": 5.67, "refractive_index_at_589_nm": 2.56, "refractive_index_at_589_nm_by_polarisation": {"across c": 2.63, "along c": 2.41}, "birefringence_at_long_wavelengths": 0.19, "birefringence_at_589_nm": 0.216, "abbe_number": null, "onset_of_direct_absorption_at_1_per_μm_eV": 2.78, "onset_above_band_gap_eV": 0.35, "onset_of_direct_absorption_at_10_per_μm_eV": 3.05, "direct_absorption_at_589_nm_per_μm": 0, "efficiency_of_an_ideal_solar_cell_0.5_μm_thick_by_direct_absorption_percent": 6.5}, "structure": {"cell": {"a": 5.504, "c": 9.452}, "sites": [["Hg", "2b", 0, 0, 0], ["Sc", "2c", "1/3", "2/3", 0.25], ["Pu", "2d", "2/3", "1/3", 0.25], ["O", "12i", 0.0149, 0.3691, 0.6384]], "relaxed_in": "r²SCAN", "starting_structure": "a calculated one from the Alexandria database"}, "ground_state": {"method": "r²SCAN", "program": "dft", "energy_above_hull_meV_per_atom": 109, "magnetic_order": "antiferromagnetic", "kind_of_order_is_decided_in_this_method": false}, "notes_on_the_results": {"notes": ["Every transition is moved up by 1.05 eV, which makes the least direct gap 2.74 eV, as in HSE06. The band gap in HSE06 is 2.43 eV, and without phonons nothing is absorbed between the two.", "The transition across r²SCAN's least direct gap, at Γ, is weak: its Kane energy 2|p|²/m is 0.03 eV, as a mean over polarisations (0.00 across c and 0.10 along c). No transition at that point up to 3.0 eV higher has a mean Kane energy of 1 eV.", "The polarisations' onsets lie close together: their spread, from where one reaches 1 per μm to where all do, is 0.05 eV.", "Up to 10 eV, the mean ε₂, smoothed by 0.1 eV, has peaks of 4.8 at 4.1 eV, 7.5 at 6.2 eV and 2.6 at 9.2 eV.", "The mean index rises by 0.1986 from 656 to 486 nm, for an Abbe number of 7.9, which doesn't count, since the crystal absorbs at or near those wavelengths.", "Sunlight (AM1.5G) offers 7.2 mA/cm² above the band gap of 2.43 eV, of which a film 500 nm thick on a mirror, with no reflection at its front, absorbs 3.3 by direct transitions. With only the radiative loss of a perfect absorber with that gap, a film's efficiency would be 6.5%. With so indirect a gap a real film also absorbs with a phonon's help, as silicon does, and could be far more efficient.", "In a magnet one shift for all transitions is crude, and those within an ion's own shell, which colour many such crystals, are missing. With Pu, spin–orbit coupling could lower the edge by anything from almost nothing to about 1.2 eV, and no value from this spectrum is corrected for that. If p, d or f levels of Hg and Pu form a band edge, spin–orbit coupling mixes them, which can brighten a weak or forbidden transition, though not one that parity forbids. r²SCAN misplaces the f levels of Pu, so the transitions from or to them are unreliable.", "The remaining notes are on the crystal's structure and ground state.", "The ground state's moments on plutonium are the spins alone, without the orbital moments that spin–orbit coupling brings. The real moments on plutonium, and their order, may be quite different, or they may vanish.", "The magnetic order is undecided, since the lowest states are too close to rank with confidence.", "The gap depends on the order: in r²SCAN and on the same k-points, another state, with a net moment of 1.0 μB per formula unit, has a gap that is 0.10 eV narrower."]}, "run_times": {"this_property": ["HSE06 single point with band energies, 2 runs (18 atoms, 48 k-points, bands at 3 k-points, spin-polarised): 4.8 to 5.6 min each on 16 vCPUs (Intel Xeon).", "PBEsol+U single point, 2 runs (18 atoms, 12 k-points, spin-polarised): 24 s each on 4 vCPUs (Intel Xeon).", "PBEsol+U search for the lowest filling of the orbitals (18 atoms, 12 k-points, spin-polarised, light settings): 68 s on 4 vCPUs (Intel Xeon).", "r²SCAN single point with independent-particle optics, 2 runs (18 atoms, 196 k-points, spin-polarised): 74 s (1 k-point for the optics, 60 empty bands) and 4.3 min (88 empty bands, k·p interpolation between the k-points) on 16 vCPUs.", "Together these used 4.4 vCPU-hours."]}}